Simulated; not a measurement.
{"material": "amorphous SiO₂/largely crystalline HfO₂ with an oxide layer of 50% Nb and 50% Ti", "family": "dipole layers between amorphous silica and largely crystalline hafnia", "design": {"dopant": "Nb", "codopant": "Ti", "share": 50}, "added_cations_1e14_per_cm2": {"Nb": 3.63, "Ti": 3.63}, "method": "Learned potentials made this structure. NEP89 quenched the two films, and PET-MAD relaxed them, and then, with every mass set to 25 u, melted the middle of the stack at 5000 K, held it at 3200 K for 4.5 ps, cooled it to 1400 K in 9 ps and then to 100 K, and relaxed it. r²SCAN at 500 eV (PAW, Γ point, dipole correction) then relaxed it for up to 12 steps, towards 0.12 eV/Å. Atoms tagged 0 stayed where the potentials put them, and those tagged 2 moved as one body. The undoped stacks' and crystalline oxides' values were calculated beforehand in the DFT code, with the same PAW files. A threshold shift is the vacuum step of a blank, which is the same stack with a layer of HfO₂, less this stack's.", "check_against_measurements": "This method missed its check: for six elements, differences between mean shifts were 0.32 V off, where 0.25 was allowed and predicting no change gives 0.44. That supports a large change's direction, and not its size. The other quantities are unchecked. No measured shift was compared for Nb. Measured with Ti alone, in other stacks: about +0.25 V for 1 nm of its oxide (Maeng et al., Applied Physics Letters 96, 082905, 2010).", "limits": "There is no silicon channel, gate metal or fixed charge, and the layer was put at the interface by hand. The potentials have no explicit long-range electrostatics. PET-MAD's energies favour large dipoles more than r²SCAN's do, so it probably exaggerates differences between layers. The slab's free faces can set its gap. The melt's height is fixed by an assumed volume for each oxide, which the added thickness mostly repeats.", "note": "This is one small glass. Its step scatters from glass to glass by 0.6 to 1.2 V, depending on the layer, so only the mean of many is a prediction. A state's shares are as the DFT code divides it among the atoms, and another division would give other shares.", "zero_of_the_shifts": "The blank only adds HfO₂ to HfO₂, which should shift nothing, yet its vacuum step lies 0.26 ± 0.05 V from that of the stack with no layer, for an unknown cause. So the zero of these shifts is unsure by about that much, and those from the blank were mostly more negative than the measured ones. This layer's mean shift is negative from the blank and positive from the stack with no layer, so the calculation doesn't show which way it moves a threshold.", "threshold_shift_of_all_cells_V": {"mean": -0.101, "standard_error": 0.06, "cells": 127, "mean_from_the_stack_with_no_layer": 0.162}, "r2SCAN": {"vacuum_step_hafnia_less_silica_eV": -1.169, "slab_gap_eV": 3.16, "highest_filled_state_shares": {"Si": 0.0, "O": 0.95, "Hf": 0.05, "Ti": 0.0, "Nb": 0.0}, "lowest_empty_state_shares": {"Si": 0.0, "O": 0.21, "Hf": 0.03, "Ti": 0.71, "Nb": 0.04}, "threshold_shift_V": -0.672, "largest_force_left_eV_per_angstrom": 0.08, "dopants": {"Nb": {"effective_coordination_number": 4.93, "oxygen_bond_angstrom": 1.931, "share_of_its_oxygens_on_Si": 0.15, "share_of_its_oxygens_on_Hf": 0.7}, "Ti": {"effective_coordination_number": 4.51, "oxygen_bond_angstrom": 1.881, "share_of_its_oxygens_on_Si": 0.33, "share_of_its_oxygens_on_Hf": 0.4}}, "Si_O_Si_bridges": 42, "oxygens_on_one_Si": 12, "O_O_bonds": 0}, "structure_from_the_learned_potentials": {"cell_angstrom": [10.5, 10.5, 29.0], "elements": "Si O O O O Si Si O O O Si O Si O O Si Si O Si Si O O O O O O O Si O O Si O O O O O O O Si O Si Si O O Si O Si O O O O Si O O O O Si O O O Si O O Si O O Si O O Si Si Si O O O O Hf O O Hf Hf O O O O O Hf O O O O O Hf O O O Hf O O O O O O Hf O O Hf Hf Hf O O O O O Hf O O Hf Hf Hf O O Hf O O Hf O O O O Hf Hf O O Hf O Hf O Hf Hf O Hf Hf O O O Ti Nb O Ti O O O O O O O O O O Nb Nb Ti O O Nb O O O Ti", "tags": "11111010010010001101010101001101001111001001101010010010000111100101101111211121121112111212112221221111212212122111111222222121212211222212222211111111111111111111111111", "positions_angstrom": [[8.734, 3.374, 12.156], [7.165, 9.425, 11.877], [1.848, 8.342, 11.119], [7.936, 0.219, 9.832], [5.394, 7.379, 15.128], [1.683, 9.349, 5.743], [9.145, 6.926, 9.387], [3.358, 4.165, 8.339], [4.925, 0.256, 5.5], [8.384, 8.201, 9.947], [9.61, 0.079, 5.927], [5.833, 0.377, 7.967], [4.966, 2.186, 10.627], [0.012, 7.313, 8.619], [5.95, 8.423, 5.171], [5.747, 9.278, 8.237], [7.695, 1.811, 9.68], [10.383, 2.379, 15.604], [7.364, 8.308, 6.015], [5.904, 3.627, 13.093], [2.105, 6.207, 7.586], [1.424, 5.967, 12.017], [8.967, 1.576, 5.749], [8.944, 2.631, 13.572], [4.511, 8.769, 7.292], [5.494, 9.041, 9.821], [7.072, 8.589, 7.598], [4.584, 9.181, 5.698], [10.198, 3.989, 11.809], [1.949, 0.158, 12.194], [1.116, 0.447, 8.048], [5.144, 4.753, 13.981], [8.209, 4.13, 6.439], [3.106, 8.949, 5.02], [2.812, 1.273, 14.752], [3.71, 6.842, 12.655], [6.236, 2.534, 9.689], [5.379, 0.793, 11.303], [8.014, 2.541, 6.671], [8.266, 6.064, 8.34], [8.443, 9.544, 10.83], [0.682, 6.831, 7.214], [0.907, 7.991, 6.136], [9.974, 9.724, 11.397], [5.621, 9.693, 11.332], [1.533, 2.036, 8.033], [9.295, 3.486, 14.902], [8.243, 2.182, 8.243], [1.306, 4.881, 9.697], [2.145, 10.183, 7.055], [6.48, 2.259, 6.263], [1.109, 9.805, 11.082], [10.131, 0.107, 7.485], [10.202, 5.732, 6.558], [7.31, 4.166, 12.415], [7.892, 6.78, 5.846], [8.597, 5.654, 6.79], [3.987, 2.076, 7.073], [8.492, 9.428, 5.607], [9.59, 6.074, 10.664], [0.397, 5.188, 11.011], [3.333, 6.426, 10.06], [8.528, 2.38, 10.922], [5.31, 1.259, 6.704], [0.48, 10.253, 5.049], [3.621, 2.057, 9.732], [3.064, 2.584, 8.271], [1.234, 10.415, 9.577], [4.43, 9.282, 12.333], [2.675, 5.5, 8.906], [2.618, 6.959, 11.463], [6.585, 7.707, 16.181], [0.449, 4.904, 16.653], [2.647, 6.566, 15.321], [1.981, 9.29, 22.167], [5.348, 0.101, 18.323], [7.294, 3.451, 17.79], [3.729, 0.319, 20.319], [8.98, 9.29, 22.165], [2.044, 2.678, 15.869], [1.9, 1.473, 19.81], [3.731, 8.964, 23.979], [0.137, 7.805, 20.132], [1.958, 10.388, 18.55], [0.169, 0.096, 20.285], [1.977, 1.318, 21.965], [0.213, 9.193, 18.678], [6.907, 9.306, 16.389], [3.405, 8.806, 16.98], [5.48, 4.039, 22.165], [0.171, 7.23, 15.53], [8.981, 4.042, 22.168], [5.479, 1.518, 19.798], [5.386, 2.672, 18.099], [3.73, 1.271, 23.919], [0.229, 6.524, 23.93], [3.732, 10.403, 22.448], [8.913, 10.342, 18.361], [7.231, 6.522, 23.925], [1.982, 4.042, 22.164], [5.672, 5.031, 18.297], [7.164, 0.177, 20.264], [1.352, 7.562, 17.874], [5.765, 6.567, 19.76], [0.233, 3.712, 23.978], [9.229, 2.423, 18.014], [5.48, 7.818, 23.555], [0.229, 10.405, 22.45], [8.966, 6.567, 19.833], [7.229, 3.712, 23.98], [1.52, 2.412, 17.901], [0.23, 8.966, 23.978], [8.978, 1.318, 21.968], [3.906, 5.632, 20.141], [6.957, 9.271, 18.588], [7.536, 7.939, 20.002], [2.868, 8.242, 19.851], [8.957, 1.402, 19.856], [0.219, 3.951, 18.562], [8.98, 7.818, 23.556], [8.982, 6.57, 21.971], [3.732, 6.522, 23.927], [5.48, 2.567, 23.555], [5.478, 1.317, 21.969], [0.23, 1.272, 23.921], [1.861, 6.574, 19.817], [7.228, 8.964, 23.979], [0.319, 9.804, 16.584], [5.478, 6.565, 21.971], [7.316, 2.644, 19.714], [8.98, 2.567, 23.554], [1.979, 7.819, 23.559], [8.097, 3.81, 15.934], [0.155, 5.28, 20.243], [0.231, 5.157, 22.456], [5.481, 9.289, 22.163], [3.731, 5.156, 22.454], [7.231, 1.271, 23.926], [9.394, 0.743, 16.463], [7.231, 5.154, 22.453], [1.979, 6.57, 21.974], [1.98, 2.567, 23.551], [7.232, 10.405, 22.452], [3.73, 3.713, 23.979], [9.215, 7.675, 17.947], [4.879, 3.23, 11.871], [1.756, 8.199, 16.174], [3.979, 4.118, 18.468], [1.956, 4.057, 14.469], [1.01, 5.476, 14.997], [6.329, 7.378, 17.753], [2.101, 4.886, 18.663], [3.62, 2.772, 19.833], [8.879, 5.113, 18.217], [3.506, 3.801, 16.701], [7.237, 1.472, 16.741], [6.218, 2.307, 14.05], [7.3, 5.415, 20.384], [9.833, 4.93, 14.386], [0.191, 2.619, 20.126], [3.271, 10.285, 13.622], [3.725, 9.437, 18.712], [9.363, 6.41, 16.636], [7.87, 6.805, 15.728], [8.4, 0.249, 14.773], [6.629, 0.748, 15.099], [5.223, 8.517, 19.56], [2.34, 9.031, 14.469], [5.059, 10.385, 14.612], [4.22, 6.296, 14.297]]}, "structure_after_r2SCAN": {"cell_angstrom": [10.5, 10.5, 29.0], "elements": "Si O O O O Si Si O O O Si O Si O O Si Si O Si Si O O O O O O O Si O O Si O O O O O O O Si O Si Si O O Si O Si O O O O Si O O O O Si O O O Si O O Si O O Si O O Si Si Si O O O O Hf O O Hf Hf O O O O O Hf O O O O O Hf O O O Hf O O O O O O Hf O O Hf Hf Hf O O O O O Hf O O Hf Hf Hf O O Hf O O Hf O O O O Hf Hf O O Hf O Hf O Hf Hf O Hf Hf O O O Ti Nb O Ti O O O O O O O O O O Nb Nb Ti O O Nb O O O Ti", "tags": "11111010010010001101010101001101001111001001101010010010000111100101101111211121121112111212112221221111212212122111111222222121212211222212222211111111111111111111111111", "positions_angstrom": [[8.798, 3.201, 12.036], [7.179, 9.473, 11.862], [1.787, 8.245, 11.142], [7.913, 0.075, 9.702], [5.556, 7.269, 14.923], [1.683, 9.349, 5.743], [9.162, 6.883, 9.403], [3.358, 4.165, 8.339], [4.925, 0.256, 5.5], [8.365, 8.108, 10.016], [9.61, 0.079, 5.927], [5.833, 0.377, 7.967], [4.936, 2.102, 10.633], [0.012, 7.313, 8.619], [5.95, 8.423, 5.171], [5.747, 9.278, 8.237], [7.686, 1.674, 9.628], [10.555, 2.176, 15.379], [7.364, 8.308, 6.015], [6.021, 3.502, 13.014], [2.105, 6.207, 7.586], [1.43, 5.853, 12.028], [8.967, 1.576, 5.749], [9.048, 2.449, 13.43], [4.511, 8.769, 7.292], [5.509, 8.992, 9.801], [7.072, 8.589, 7.598], [4.584, 9.181, 5.698], [10.238, 3.811, 11.61], [2.012, 0.081, 12.131], [1.116, 0.447, 8.048], [5.336, 4.624, 13.952], [8.209, 4.13, 6.439], [3.106, 8.949, 5.02], [2.968, 1.104, 14.666], [3.746, 6.675, 12.589], [6.23, 2.376, 9.714], [5.21, 0.684, 11.342], [8.014, 2.541, 6.671], [8.266, 6.064, 8.34], [8.452, 9.501, 10.801], [0.682, 6.831, 7.214], [0.907, 7.991, 6.136], [9.98, 9.711, 11.351], [5.627, 9.614, 11.307], [1.533, 2.036, 8.033], [9.475, 3.308, 14.727], [8.243, 2.182, 8.243], [1.315, 4.869, 9.661], [2.145, 10.183, 7.055], [6.48, 2.259, 6.263], [1.118, 9.745, 11.053], [10.131, 0.107, 7.485], [10.202, 5.732, 6.558], [7.403, 4.033, 12.288], [7.892, 6.78, 5.846], [8.597, 5.654, 6.79], [3.987, 2.076, 7.073], [8.492, 9.428, 5.607], [9.62, 6.015, 10.666], [0.412, 5.107, 10.978], [3.331, 6.421, 10.048], [8.551, 2.128, 10.888], [5.31, 1.259, 6.704], [0.48, 10.253, 5.049], [3.6, 2.041, 9.727], [3.064, 2.584, 8.271], [1.262, 10.358, 9.552], [4.472, 9.046, 12.255], [2.675, 5.5, 8.906], [2.607, 6.884, 11.464], [6.792, 7.534, 15.933], [0.698, 4.615, 16.367], [2.805, 6.371, 15.201], [2.183, 9.057, 21.914], [5.547, -0.117, 18.071], [7.481, 3.26, 17.59], [3.934, 0.092, 20.067], [9.181, 9.057, 21.912], [2.212, 2.576, 15.672], [2.098, 1.257, 19.567], [3.933, 8.731, 23.726], [0.332, 7.592, 19.91], [2.142, 10.157, 18.335], [0.352, -0.122, 20.041], [2.179, 1.085, 21.712], [0.395, 8.972, 18.46], [7.124, 9.125, 16.161], [3.568, 8.583, 16.762], [5.682, 3.806, 21.912], [0.339, 7.005, 15.319], [9.183, 3.809, 21.916], [5.677, 1.289, 19.553], [5.581, 2.46, 17.875], [3.932, 1.038, 23.666], [0.431, 6.29, 23.677], [3.934, 10.17, 22.196], [9.111, 10.13, 18.114], [7.432, 6.289, 23.672], [2.183, 3.809, 21.911], [5.878, 4.821, 18.046], [7.366, -0.051, 20.013], [1.531, 7.318, 17.671], [5.974, 6.347, 19.511], [0.435, 3.479, 23.726], [9.438, 2.209, 17.782], [5.682, 7.585, 23.302], [0.431, 10.172, 22.197], [9.17, 6.346, 19.587], [7.431, 3.48, 23.728], [1.732, 2.194, 17.676], [0.431, 8.733, 23.725], [9.18, 1.086, 21.716], [4.119, 5.397, 19.879], [7.161, 9.057, 18.352], [7.735, 7.709, 19.755], [3.089, 8.006, 19.616], [9.166, 1.187, 19.611], [0.42, 3.736, 18.321], [9.181, 7.586, 23.303], [9.183, 6.337, 21.718], [3.934, 6.289, 23.674], [5.682, 2.334, 23.302], [5.68, 1.084, 21.716], [0.432, 1.039, 23.669], [2.059, 6.356, 19.568], [7.43, 8.73, 23.727], [0.518, 9.566, 16.359], [5.68, 6.332, 21.719], [7.516, 2.416, 19.481], [9.182, 2.334, 23.302], [2.181, 7.586, 23.306], [8.302, 3.684, 15.762], [0.352, 5.061, 19.992], [0.432, 4.924, 22.203], [5.683, 9.056, 21.91], [3.933, 4.923, 22.201], [7.433, 1.038, 23.673], [9.581, 0.526, 16.221], [7.433, 4.921, 22.2], [2.181, 6.337, 21.721], [2.182, 2.334, 23.298], [7.433, 10.172, 22.199], [3.932, 3.48, 23.726], [9.407, 7.451, 17.694], [4.916, 3.168, 11.85], [1.898, 8.018, 15.986], [4.18, 3.903, 18.241], [2.186, 3.897, 14.188], [1.203, 5.285, 14.707], [6.558, 7.158, 17.494], [2.297, 4.653, 18.441], [3.818, 2.544, 19.601], [9.102, 4.899, 17.98], [3.723, 3.648, 16.462], [7.448, 1.291, 16.509], [6.365, 2.155, 13.899], [7.506, 5.181, 20.121], [10.003, 4.736, 14.157], [0.394, 2.405, 19.89], [3.372, 10.142, 13.496], [3.926, 9.218, 18.483], [9.521, 6.183, 16.372], [8.063, 6.643, 15.432], [8.584, 0.053, 14.547], [6.806, 0.56, 14.886], [5.434, 8.296, 19.304], [2.45, 8.852, 14.294], [5.209, 10.239, 14.433], [4.359, 6.145, 14.193]]}, "run_times": ["melt and quench of 2 cells with the learned potential PET-MAD, 64 runs (170 atoms): 3,146 to 6,176 s each on 4 vCPUs (AMD EPYC, Intel Xeon).", "r²SCAN relaxation, 128 runs (170 atoms): 121 to 944 s each on 16 vCPUs (AMD EPYC, Intel Xeon).", "HSE06 single point, 4 runs (170 atoms): 525 to 1,645 s each on 16 vCPUs (AMD EPYC, Intel Xeon)."]}